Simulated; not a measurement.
{"formula": "CrGe2F6", "space_group": "C2/c", "property": "band gap and magnetic moments under pressure", "method": {"name": "r²SCAN+U+rVV10 (U = 1 eV on Cr), from cells of slightly less and more volume with the shape and atoms relaxed, at 0 K", "program": "dft", "known_error": "In our tests of r²SCAN on nine mostly stiff crystals without moments, the gap's dE/d ln V was on average 1.0 eV from the measured one and its dE/dP 7 meV per GPa, though a soft crystal's error per GPa can be many times that, and those tests say nothing of a magnet's slopes."}, "notes": ["The remaining notes are on the crystal's structure and ground state.", "In our tests on five chlorides and bromides, the gap in r²SCAN with a U was up to 1.5 eV too narrow. We have tested no fluoride, whose gap may be several eV too narrow.", "r²SCAN+U+rVV10 can choose the wrong magnetic order, or give one to a crystal that really has none."], "caution": "Some of these results are doubtful; see the notes after them.", "structure": {"cell": {"a": 9.329, "b": 10.723, "c": 5.35, "beta": 108.26}, "sites": [["Cr", "4e", 0, 0.0852, 0.25], ["Ge", "8f", 0.1483, 0.3738, 0.1315], ["F", "8f", 0.1173, 0.3457, 0.4515], ["F", "8f", 0.1267, 0.0712, 0.6209], ["F", "8f", 0.1467, 0.1998, 0.1011]], "relaxed_in": "r²SCAN+U+rVV10 (U = 1 eV on Cr)", "starting_structure": "a calculated one from the Alexandria database"}, "values": {"gap_slope_with_pressure_meV_per_GPa": 26.1, "gap_slope_with_log_volume_eV": -0.63, "least_direct_gap_slope_with_log_volume_eV": -0.71, "log_moment_slope_with_log_volume": 0.02, "hydrostatic_bulk_modulus_GPa": 24.3}, "ground_state": {"method": "r²SCAN+U+rVV10", "program": "dft", "energy_above_hull_meV_per_atom": 176, "band_gap_eV": 1.91, "magnetic_order": "antiferromagnetic"}, "notes_on_the_results": {"notes": ["With 2% less and more volume (steps of 0.02 in ln V), and the shape and atoms relaxed, in the same magnetic order, the pressure changes by +0.54 and −0.43 GPa, which is a bulk modulus of 24.3 GPa. Each 1% of volume changes a by 0.10%, b by 0.45% and c by 0.37%, and the angles too.", "The r²SCAN+U+rVV10 gap changes by +12 meV when squeezed and by −13 meV when stretched, so dE/d ln V is −0.63 eV and dE/dP is 26.1 meV per GPa.", "The least direct gap changes by +13 meV when squeezed and by −15 meV when stretched, so its dE/d ln V is −0.71 eV and its dE/dP is 29.4 meV per GPa.", "The integral of the spin density's size, which is 0.45 μB per atom, changes by −0.05% when squeezed and by +0.04% when stretched, so d ln m/d ln V is 0.02.", "A small strain leads to a lower energy, so the structure may be unstable, and these results are for it with its symmetry kept.", "A slope of under 1 eV in the volume is within the method's error, so even its sign is unsure.", "The remaining notes are on the crystal's structure and ground state.", "The crystal's relaxation moved far from the starting structure.", "Another structure of this formula, one from Alexandria in space group P-1, lies 45 meV per atom below the crystal."]}, "run_times": {"this_property": ["r²SCAN+U+rVV10 relaxation in a fixed cell, 9 runs (18 atoms, 168 k-points, spin-polarised): from 52 s (5 steps) to 4.5 min (7 steps) on 16 vCPUs, summing to 24 min.", "r²SCAN+U+rVV10 single point with band energies, 3 runs (18 atoms, 168 k-points, bands at 41 k-points, spin-polarised): 42 to 59 s each on 16 vCPUs (Intel Xeon), summing to 2.6 min.", "Together these used 7.1 vCPU-hours."]}}